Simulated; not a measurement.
{"formula": "SrMgAg4Al2", "space_group": "R-3m", "property": "plasma frequency and Fermi velocity", "method": {"name": "r²SCAN", "program": "The DFT code and BoltzTraP2 26.3.1", "known_error": "In our tests on 28 metals, its plasma frequencies missed the measured ones by 13% in the median and were mostly too high, most of all in the magnets Fe and FeSn, at 1.7 and 2.6 times the measured."}, "notes": ["BoltzTraP2 interpolated the bands from 319 irreducible k-points. The sums over the Fermi surface are at 300 K, without spin–orbit coupling. The plasma frequency is Drude's, unscreened. All electrons are taken to have one mean free path λ, which isn't calculated. Correlations that make electrons heavier are left out."], "values": {"plasma_frequency_eV": 6.07, "rms_fermi_velocity_1e5_m_per_s": 9.07, "resistivity_times_mean_free_path_1e-16_ohm_m2": 12.7, "lowest_plasma_frequency_eV": 4.62, "highest_plasma_frequency_eV": 6.67, "resistivity_times_mean_free_path_along_best_axis_1e-16_ohm_m2": 10.8, "resistivity_times_mean_free_path_along_worst_axis_1e-16_ohm_m2": 19.6}, "structure": {"cell": {"a": 4.528, "c": 27.852}, "sites": [["Sr", "3a", 0, 0, 0], ["Mg", "3b", 0, 0, 0.5], ["Ag", "6c", 0, 0, 0.1302], ["Ag", "6c", 0, 0, 0.4057], ["Al", "6c", 0, 0, 0.2379]], "relaxed_in": "r²SCAN", "starting_structure": "a calculated one from the Alexandria database"}, "ground_state": {"method": "r²SCAN", "program": "dft", "energy_above_hull_meV_per_atom": 96, "magnetic_order": "none"}, "notes_on_the_results": {"notes": ["The plasma frequency is 6.67 eV in the ab plane and 4.62 along c, with a root mean square of 6.07. On their own k-mesh, these sums have 0.35 states per eV and atom at the Fermi level.", "The resistivity times λ is 10.8 × 10⁻¹⁶ Ω m² in the ab plane and 19.6 along c, with a harmonic mean of 12.7."]}, "run_times": {"this_property": ["r²SCAN single point with band energies (8 atoms, 338 k-points, bands at 50 k-points): 35 s on 4 vCPUs (Intel Xeon).", "r²SCAN single point with band energies, 4 runs (8 atoms, 338 k-points): from 6 s (bands at 144 k-points) to 14 s (bands at 320 k-points) on 16 vCPUs (AMD EPYC), summing to 41 s.", "BoltzTraP2, band interpolation and Boltzmann transport, 3 runs (8 atoms, 6 bands): from 12 s (144 irreducible k-points) to 14 s (50 irreducible k-points) on 4 vCPUs (Intel Xeon), summing to 39 s.", "Together these used 16 vCPU-minutes."]}}